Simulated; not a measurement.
{"material": "amorphous La₂Sn₂O₇ on 4H-SiC", "family": "amorphous insulators on GaN and silicon carbide", "design": {"channel": "4H-SiC", "host": "La", "guest": "Sn", "share": 0.5, "nitrogen": 0}, "what": "one periodic stack of amorphous La₂Sn₂O₇ and 4H-SiC(0001), with two interfaces", "formula": "La16Sn16C120H24O68Si120", "method": "Quenched from the melt with the learned potential PET-MAD, and partly relaxed in r²SCAN with the channel's inner planes held. The barriers use this stack's line-up, HSE06 edges for the channel, and dielectric-dependent PBE0 edges for the vibrating glass. The channel is two mirrored halves, whose backs are capped with hydrogen and face each other across a gap.", "check_against_measurements": {"summary": "Barriers for holes were compared with 18 photoemission values from three groups, mostly of simple oxides on GaN. A change of insulator within one group's values was 0.63 eV off, against 1.03 eV for predicting no change, but among the metal oxides alone it was hardly better than predicting no change. Barriers for electrons failed the same check (1.6 eV off, no better than no change), and oxynitrides, the interface's own dipole and the other properties are unchecked.", "properties": {"barrier for holes": {"bar": "missed, with an error in a change of 0.63 eV, where 0.5 was allowed and predicting no change gives 1.03", "least_change_taken_as_resolved": "0.65 eV"}}, "failed": {"barrier for electrons": "an error in a change of 1.63 eV, against a bar of 0.50 and 1.60 for predicting no change"}}, "known_limit": "Against 12 measured cases on GaN and SiC, ten of this method's conduction edges were within about 0.8 eV, as often high as low. MgO's was about 3 eV too low, and that of an oxide of Al and Ti 1.5 eV too high. So a change in the barrier for electrons between insulators was no better than predicting none.", "caveats": ["By our own rule, a cell is partly crystallised if its cations' strongest Bragg peak is over half a perfect crystal's. Glassy ones have 0.15 to 0.4 of it, and some lie between.", "The hybrid's gaps of these glasses can miss those of real films by about 2 eV either way. Silica's is 9.9 eV against a measured 8.9 (Afanas'ev and Stesmans, 2000), and MgO's barriers on GaN are 2.3 eV for holes and 0.1 for electrons, against a measured 1.2 and 2.8 (Supardan and colleagues, 2019)."], "quench_ps": 14.1, "partly_crystallised": false, "strongest_bragg_peak_of_the_cations": 0.357, "barriers_ev": {"electrons": -1.063, "holes": 2.388}, "r2scan_gap_at_one_k_point_ev": 0.566, "largest_force_left_ev_angstrom": 0.927, "structure_from_learned_potential": {"lattice_angstrom": [[9.228, 5.328, 0.0], [-9.228, 5.328, 0.0], [0.0, 0.0, 44.374]], "sites_fractional": [["Si", 0.9986, 0.5062, 0.618], ["Si", 0.1662, 0.8366, 0.6172], ["Si", 0.9968, 0.0042, 0.6175], ["Si", 0.1657, 0.3362, 0.6181], ["Si", 0.3328, 0.6738, 0.6169], ["Si", 0.3328, 0.1701, 0.6184], ["Si", 0.5018, 0.5051, 0.6175], ["Si", 0.6667, 0.8362, 0.6165], ["Si", 0.5003, 0.0046, 0.6184], ["Si", 0.6641, 0.3407, 0.6185], ["Si", 0.8316, 0.6701, 0.6165], ["Si", 0.8359, 0.1718, 0.6176], ["C", 0.1651, 0.6704, 0.6026], ["C", 0.333, 0.003, 0.6036], ["C", 0.1654, 0.1692, 0.6037], ["C", 0.3328, 0.504, 0.6041], ["C", 0.5006, 0.8385, 0.603], ["C", 0.4979, 0.3362, 0.6031], ["C", 0.667, 0.6697, 0.6021], ["C", 0.8329, 0.0045, 0.6024], ["C", 0.6673, 0.1724, 0.6047], ["C", 0.8318, 0.5036, 0.603], ["C", 0.9998, 0.8378, 0.6036], ["C", 0.0011, 0.3392, 0.6035], ["Si", 0.1662, 0.6671, 0.5607], ["Si", 0.3333, 0.0004, 0.5612], ["Si", 0.1664, 0.167, 0.5612], ["Si", 0.333, 0.5005, 0.5613], ["Si", 0.5, 0.8344, 0.5609], ["Si", 0.4997, 0.3336, 0.5611], ["Si", 0.6667, 0.6668, 0.5605], ["Si", 0.8333, 0.0009, 0.5607], ["Si", 0.6667, 0.1676, 0.5616], ["Si", 0.8328, 0.5003, 0.561], ["Si", 0.0, 0.8342, 0.561], ["Si", 0.0003, 0.3345, 0.5612], ["C", 0.1667, 0.5, 0.5468], ["C", 0.3333, 0.8333, 0.5468], ["C", 0.1667, 1.0, 0.5468], ["C", 0.3333, 0.3333, 0.5468], ["C", 0.5, 0.6667, 0.5468], ["C", 0.5, 0.1667, 0.5468], ["C", 0.6667, 0.5, 0.5468], ["C", 0.8333, 0.8333, 0.5468], ["C", 0.6667, 1.0, 0.5468], ["C", 0.8333, 0.3333, 0.5468], ["C", 0.0, 0.6667, 0.5468], ["C", 0.0, 0.1667, 0.5468], ["Si", 0.1667, 0.5, 0.5041], ["Si", 0.3333, 0.8333, 0.5041], ["Si", 0.1667, 1.0, 0.5041], ["Si", 0.3333, 0.3333, 0.5041], ["Si", 0.5, 0.6667, 0.5041], ["Si", 0.5, 0.1667, 0.5041], ["Si", 0.6667, 0.5, 0.5041], ["Si", 0.8333, 0.8333, 0.5041], ["Si", 0.6667, 1.0, 0.5041], ["Si", 0.8333, 0.3333, 0.5041], ["Si", 0.0, 0.6667, 0.5041], ["Si", 0.0, 0.1667, 0.5041], ["C", 0.1667, 0.6667, 0.4899], ["C", 0.3333, 0.0, 0.4899], ["C", 0.1667, 0.1667, 0.4899], ["C", 0.3333, 0.5, 0.4899], ["C", 0.5, 0.8333, 0.4899], ["C", 0.5, 0.3333, 0.4899], ["C", 0.6667, 0.6667, 0.4899], ["C", 0.8333, 0.0, 0.4899], ["C", 0.6667, 0.1667, 0.4899], ["C", 0.8333, 0.5, 0.4899], ["C", 0.0, 0.8333, 0.4899], ["C", 0.0, 0.3333, 0.4899], ["Si", 0.1667, 0.6667, 0.4473], ["Si", 0.3333, 0.0, 0.4473], ["Si", 0.1667, 0.1667, 0.4473], ["Si", 0.3333, 0.5, 0.4473], ["Si", 0.5, 0.8333, 0.4473], ["Si", 0.5, 0.3333, 0.4473], ["Si", 0.6667, 0.6667, 0.4473], ["Si", 0.8333, 0.0, 0.4473], ["Si", 0.6667, 0.1667, 0.4473], ["Si", 0.8333, 0.5, 0.4473], ["Si", 0.0, 0.8333, 0.4473], ["Si", 0.0, 0.3333, 0.4473], ["C", 1.0, 0.5, 0.4333], ["C", 0.1667, 0.8333, 0.4333], ["C", 0.0, 0.0, 0.4333], ["C", 0.1667, 0.3333, 0.4333], ["C", 0.3333, 0.6667, 0.4333], ["C", 0.3333, 0.1667, 0.4333], ["C", 0.5, 0.5, 0.4333], ["C", 0.6667, 0.8333, 0.4333], ["C", 0.5, 1.0, 0.4333], ["C", 0.6667, 0.3333, 0.4333], ["C", 0.8333, 0.6667, 0.4333], ["C", 0.8333, 0.1667, 0.4333], ["Si", 1.0, 0.5, 0.3906], ["Si", 0.1667, 0.8333, 0.3906], ["Si", 0.0, 0.0, 0.3906], ["Si", 0.1667, 0.3333, 0.3906], ["Si", 0.3333, 0.6667, 0.3906], ["Si", 0.3333, 0.1667, 0.3906], ["Si", 0.5, 0.5, 0.3906], ["Si", 0.6667, 0.8333, 0.3906], ["Si", 0.5, 1.0, 0.3906], ["Si", 0.6667, 0.3333, 0.3906], ["Si", 0.8333, 0.6667, 0.3906], ["Si", 0.8333, 0.1667, 0.3906], ["C", 0.1667, 0.6667, 0.3764], ["C", 0.3333, 0.0, 0.3764], ["C", 0.1667, 0.1667, 0.3764], ["C", 0.3333, 0.5, 0.3764], ["C", 0.5, 0.8333, 0.3764], ["C", 0.5, 0.3333, 0.3764], ["C", 0.6667, 0.6667, 0.3764], ["C", 0.8333, 0.0, 0.3764], ["C", 0.6667, 0.1667, 0.3764], ["C", 0.8333, 0.5, 0.3764], ["C", 0.0, 0.8333, 0.3764], ["C", 0.0, 0.3333, 0.3764], ["H", 0.1667, 0.6667, 0.3523], ["H", 0.3333, 0.0, 0.3523], ["H", 0.1667, 0.1667, 0.3523], ["H", 0.3333, 0.5, 0.3523], ["H", 0.5, 0.8333, 0.3523], ["H", 0.5, 0.3333, 0.3523], ["H", 0.6667, 0.6667, 0.3523], ["H", 0.8333, 0.0, 0.3523], ["H", 0.6667, 0.1667, 0.3523], ["H", 0.8333, 0.5, 0.3523], ["H", 0.0, 0.8333, 0.3523], ["H", 0.0, 0.3333, 0.3523], ["Si", 0.9997, 0.5023, 0.0009], ["Si", 0.1661, 0.8314, 0.9987], ["Si", 0.0024, 0.9989, 0.9985], ["Si", 0.1667, 0.3329, 0.0005], ["Si", 0.3345, 0.6666, 0.9998], ["Si", 0.3327, 0.166, 0.9994], ["Si", 0.497, 0.495, 0.9996], ["Si", 0.6674, 0.8307, 0.9985], ["Si", 0.5018, 0.9989, 0.9988], ["Si", 0.6659, 0.3345, 0.0002], ["Si", 0.831, 0.6644, 0.9989], ["Si", 0.8341, 0.1704, 0.9982], ["C", 0.1682, 0.6679, 0.0143], ["C", 0.3333, 0.9988, 0.0129], ["C", 0.1667, 0.1657, 0.0142], ["C", 0.3335, 0.4998, 0.0142], ["C", 0.5018, 0.8333, 0.0137], ["C", 0.4978, 0.3311, 0.0145], ["C", 0.6647, 0.6635, 0.0134], ["C", 0.8343, 0.001, 0.0125], ["C", 0.6665, 0.1663, 0.0135], ["C", 0.8327, 0.5007, 0.0146], ["C", 0.9995, 0.8311, 0.0133], ["C", 0.0001, 0.3344, 0.0139], ["Si", 0.1671, 0.6673, 0.0566], ["Si", 0.3333, 0.9997, 0.0561], ["Si", 0.1666, 0.1663, 0.0565], ["Si", 0.3336, 0.5001, 0.0567], ["Si", 0.5006, 0.8336, 0.0563], ["Si", 0.4993, 0.3329, 0.0567], ["Si", 0.6663, 0.666, 0.0562], ["Si", 0.8335, 0.0003, 0.0557], ["Si", 0.6666, 0.1662, 0.0562], ["Si", 0.8332, 0.5004, 0.0568], ["Si", 0.9999, 0.8328, 0.0561], ["Si", 0.9997, 0.3332, 0.0565], ["C", 0.1667, 0.5, 0.0708], ["C", 0.3333, 0.8333, 0.0708], ["C", 0.1667, 1.0, 0.0708], ["C", 0.3333, 0.3333, 0.0708], ["C", 0.5, 0.6667, 0.0708], ["C", 0.5, 0.1667, 0.0708], ["C", 0.6667, 0.5, 0.0708], ["C", 0.8333, 0.8333, 0.0708], ["C", 0.6667, 1.0, 0.0708], ["C", 0.8333, 0.3333, 0.0708], ["C", 0.0, 0.6667, 0.0708], ["C", 0.0, 0.1667, 0.0708], ["Si", 0.1667, 0.5, 0.1135], ["Si", 0.3333, 0.8333, 0.1135], ["Si", 0.1667, 1.0, 0.1135], ["Si", 0.3333, 0.3333, 0.1135], ["Si", 0.5, 0.6667, 0.1135], ["Si", 0.5, 0.1667, 0.1135], ["Si", 0.6667, 0.5, 0.1135], ["Si", 0.8333, 0.8333, 0.1135], ["Si", 0.6667, 1.0, 0.1135], ["Si", 0.8333, 0.3333, 0.1135], ["Si", 0.0, 0.6667, 0.1135], ["Si", 0.0, 0.1667, 0.1135], ["C", 0.1667, 0.6667, 0.1277], ["C", 0.3333, 0.0, 0.1277], ["C", 0.1667, 0.1667, 0.1277], ["C", 0.3333, 0.5, 0.1277], ["C", 0.5, 0.8333, 0.1277], ["C", 0.5, 0.3333, 0.1277], ["C", 0.6667, 0.6667, 0.1277], ["C", 0.8333, 0.0, 0.1277], ["C", 0.6667, 0.1667, 0.1277], ["C", 0.8333, 0.5, 0.1277], ["C", 0.0, 0.8333, 0.1277], ["C", 0.0, 0.3333, 0.1277], ["Si", 0.1667, 0.6667, 0.1702], ["Si", 0.3333, 0.0, 0.1702], ["Si", 0.1667, 0.1667, 0.1702], ["Si", 0.3333, 0.5, 0.1702], ["Si", 0.5, 0.8333, 0.1702], ["Si", 0.5, 0.3333, 0.1702], ["Si", 0.6667, 0.6667, 0.1702], ["Si", 0.8333, 0.0, 0.1702], ["Si", 0.6667, 0.1667, 0.1702], ["Si", 0.8333, 0.5, 0.1702], ["Si", 0.0, 0.8333, 0.1702], ["Si", 0.0, 0.3333, 0.1702], ["C", 1.0, 0.5, 0.1843], ["C", 0.1667, 0.8333, 0.1843], ["C", 0.0, 0.0, 0.1843], ["C", 0.1667, 0.3333, 0.1843], ["C", 0.3333, 0.6667, 0.1843], ["C", 0.3333, 0.1667, 0.1843], ["C", 0.5, 0.5, 0.1843], ["C", 0.6667, 0.8333, 0.1843], ["C", 0.5, 1.0, 0.1843], ["C", 0.6667, 0.3333, 0.1843], ["C", 0.8333, 0.6667, 0.1843], ["C", 0.8333, 0.1667, 0.1843], ["Si", 1.0, 0.5, 0.227], ["Si", 0.1667, 0.8333, 0.227], ["Si", 0.0, 0.0, 0.227], ["Si", 0.1667, 0.3333, 0.227], ["Si", 0.3333, 0.6667, 0.227], ["Si", 0.3333, 0.1667, 0.227], ["Si", 0.5, 0.5, 0.227], ["Si", 0.6667, 0.8333, 0.227], ["Si", 0.5, 1.0, 0.227], ["Si", 0.6667, 0.3333, 0.227], ["Si", 0.8333, 0.6667, 0.227], ["Si", 0.8333, 0.1667, 0.227], ["C", 0.1667, 0.6667, 0.2412], ["C", 0.3333, 0.0, 0.2412], ["C", 0.1667, 0.1667, 0.2412], ["C", 0.3333, 0.5, 0.2412], ["C", 0.5, 0.8333, 0.2412], ["C", 0.5, 0.3333, 0.2412], ["C", 0.6667, 0.6667, 0.2412], ["C", 0.8333, 0.0, 0.2412], ["C", 0.6667, 0.1667, 0.2412], ["C", 0.8333, 0.5, 0.2412], ["C", 0.0, 0.8333, 0.2412], ["C", 0.0, 0.3333, 0.2412], ["H", 0.1667, 0.6667, 0.2653], ["H", 0.3333, 0.0, 0.2653], ["H", 0.1667, 0.1667, 0.2653], ["H", 0.3333, 0.5, 0.2653], ["H", 0.5, 0.8333, 0.2653], ["H", 0.5, 0.3333, 0.2653], ["H", 0.6667, 0.6667, 0.2653], ["H", 0.8333, 0.0, 0.2653], ["H", 0.6667, 0.1667, 0.2653], ["H", 0.8333, 0.5, 0.2653], ["H", 0.0, 0.8333, 0.2653], ["H", 0.0, 0.3333, 0.2653], ["Sn", 0.9641, 0.6388, 0.9341], ["O", 0.5877, 0.4067, 0.8265], ["O", 0.6778, 0.1341, 0.742], ["Sn", 0.8038, 0.4849, 0.8201], ["O", 0.445, 0.0984, 0.8002], ["Sn", 0.8599, 0.2146, 0.8568], ["La", 0.285, 0.4223, 0.8617], ["O", 0.5511, 0.615, 0.8666], ["O", 0.6621, 0.3402, 0.9643], ["O", 0.0128, 0.3453, 0.7071], ["O", 0.0542, 0.3962, 0.8669], ["O", 0.3322, 0.1676, 0.6543], ["O", 0.8346, 0.6775, 0.6538], ["Sn", 0.3273, 0.1849, 0.6986], ["O", 0.3819, 0.9782, 0.9066], ["O", 0.7796, 0.8954, 0.8817], ["Sn", 0.5712, 0.8318, 0.866], ["O", 0.8097, 0.0055, 0.7027], ["La", 0.0455, 0.391, 0.9237], ["O", 0.164, 0.8319, 0.6544], ["La", 0.5982, 0.6371, 0.9216], ["O", 0.1313, 0.1358, 0.7099], ["O", 0.6416, 0.8182, 0.823], ["O", 0.8127, 0.6834, 0.82], ["O", 0.9989, 0.5108, 0.9643], ["La", 0.2808, 0.5257, 0.6938], ["O", 0.9673, 0.7833, 0.9043], ["O", 0.0457, 0.972, 0.7885], ["O", 0.5301, 0.8147, 0.9114], ["O", 0.1694, 0.3335, 0.9638], ["Sn", 0.9922, 0.6647, 0.6843], ["Sn", 0.0027, 0.1753, 0.6849], ["O", 0.4854, 0.4788, 0.9625], ["O", 0.1759, 0.9291, 0.8562], ["O", 0.3988, 0.4, 0.7046], ["O", 0.9636, 0.8165, 0.7055], ["O", 0.9204, 0.1108, 0.8269], ["O", 0.6275, 0.0401, 0.8539], ["La", 0.3987, 0.1313, 0.8496], ["La", 0.6437, 0.0204, 0.7995], ["O", 0.2238, 0.2001, 0.8359], ["La", 0.0176, 0.4953, 0.7645], ["O", 0.6696, 0.8317, 0.6523], ["La", 0.8442, 0.0068, 0.9296], ["Sn", 0.3635, 0.8174, 0.9336], ["O", 0.0969, 0.343, 0.7831], ["O", 0.5451, 0.2831, 0.7114], ["O", 0.1241, 0.1856, 0.9103], ["Sn", 0.6146, 0.9237, 0.7341], ["O", 0.3724, 0.5137, 0.8137], ["La", 0.9496, 0.9124, 0.8459], ["La", 0.543, 0.3098, 0.7691], ["O", 0.3371, 0.666, 0.9632], ["Sn", 0.5886, 0.6064, 0.8209], ["O", 0.9824, 0.0042, 0.6545], ["La", 0.7519, 0.257, 0.6957], ["La", 0.8409, 0.7467, 0.7588], ["Sn", 0.6125, 0.479, 0.6887], ["O", 0.8495, 0.1794, 0.6541], ["La", 0.2606, 0.9264, 0.7644], ["O", 0.3067, 0.2707, 0.7703], ["O", 0.855, 0.4591, 0.9094], ["O", 0.8377, 0.1835, 0.9613], ["O", 0.7732, 0.2844, 0.8255], ["O", 0.5092, 0.515, 0.6536], ["O", 0.8159, 0.5049, 0.7052], ["O", 0.3593, 0.7296, 0.8552], ["O", 0.324, 0.0003, 0.7113], ["O", 0.581, 0.5586, 0.7747], ["Sn", 0.3451, 0.4908, 0.7684], ["O", 0.0558, 0.7224, 0.7606], ["O", 0.7896, 0.4651, 0.7744], ["O", 0.8252, 0.6607, 0.9618], ["O", 0.6677, 0.6704, 0.7083], ["O", 0.9932, 0.5161, 0.6543], ["O", 0.7362, 0.8951, 0.7628], ["O", 0.163, 0.6653, 0.9146], ["O", 0.6602, 0.3542, 0.6549], ["Sn", 0.3152, 0.3177, 0.9353], ["O", 0.4731, 0.8047, 0.7031], ["O", 0.1618, 0.3299, 0.6549], ["O", 0.5012, 0.994, 0.9616], ["O", 0.3279, 0.687, 0.653], ["O", 0.1651, 0.825, 0.9611], ["O", 0.8236, 0.1861, 0.9007], ["O", 0.016, 0.5751, 0.8177], ["O", 0.3382, 0.4894, 0.9122], ["La", 0.1415, 0.6914, 0.8617], ["O", 0.4505, 0.8769, 0.765], ["Sn", 0.119, 0.18, 0.797], ["Sn", 0.8104, 0.8353, 0.6821], ["Sn", 0.3402, 0.8601, 0.6824], ["O", 0.4282, 0.272, 0.9023], ["O", 0.3294, 0.1665, 0.9621], ["O", 0.6715, 0.8214, 0.962], ["La", 0.1769, 0.9929, 0.9195], ["La", 0.6235, 0.2159, 0.9239], ["O", 0.4969, 0.0085, 0.6551], ["O", 0.0118, 0.9962, 0.9621], ["O", 0.1716, 0.6854, 0.7041]]}, "structure_after_r2scan": {"lattice_angstrom": [[9.228, 5.328, 0.0], [-9.228, 5.328, 0.0], [0.0, 0.0, 44.374]], "sites_fractional": [["Si", 0.9998, 0.5032, 0.6176], ["Si", 0.1665, 0.834, 0.6174], ["Si", 0.998, 0.0024, 0.6175], ["Si", 0.1651, 0.334, 0.618], ["Si", 0.3336, 0.6742, 0.6157], ["Si", 0.3326, 0.1677, 0.6189], ["Si", 0.4991, 0.5004, 0.6183], ["Si", 0.6674, 0.8336, 0.617], ["Si", 0.5025, 0.0042, 0.6182], ["Si", 0.666, 0.3383, 0.6173], ["Si", 0.8311, 0.6658, 0.6163], ["Si", 0.8366, 0.1691, 0.617], ["C", 0.165, 0.6688, 0.6024], ["C", 0.3336, 0.0016, 0.6043], ["C", 0.1664, 0.168, 0.6042], ["C", 0.333, 0.5027, 0.6048], ["C", 0.5029, 0.8382, 0.603], ["C", 0.4978, 0.334, 0.6038], ["C", 0.665, 0.6653, 0.6031], ["C", 0.8333, 0.0016, 0.6028], ["C", 0.6686, 0.1707, 0.6045], ["C", 0.8334, 0.5017, 0.6029], ["C", 0.9993, 0.835, 0.6043], ["C", 0.0014, 0.3368, 0.6035], ["Si", 0.1659, 0.6669, 0.5605], ["Si", 0.3333, 1.0, 0.5613], ["Si", 0.1664, 0.1667, 0.5612], ["Si", 0.3332, 0.5, 0.5613], ["Si", 0.5009, 0.8346, 0.5608], ["Si", 0.4993, 0.3333, 0.5611], ["Si", 0.666, 0.6657, 0.5607], ["Si", 0.8333, 0.0003, 0.5607], ["Si", 0.6668, 0.1671, 0.5612], ["Si", 0.8332, 0.5001, 0.5606], ["Si", 0.9999, 0.8336, 0.561], ["Si", 0.0004, 0.3341, 0.5609], ["C", 0.1667, 0.5, 0.5468], ["C", 0.3333, 0.8333, 0.5468], ["C", 0.1667, 1.0, 0.5468], ["C", 0.3333, 0.3333, 0.5468], ["C", 0.5, 0.6667, 0.5468], ["C", 0.5, 0.1667, 0.5468], ["C", 0.6667, 0.5, 0.5468], ["C", 0.8333, 0.8333, 0.5468], ["C", 0.6667, 1.0, 0.5468], ["C", 0.8333, 0.3333, 0.5468], ["C", 0.0, 0.6667, 0.5468], ["C", 0.0, 0.1667, 0.5468], ["Si", 0.1667, 0.5, 0.5041], ["Si", 0.3333, 0.8333, 0.5041], ["Si", 0.1667, 1.0, 0.5041], ["Si", 0.3333, 0.3333, 0.5041], ["Si", 0.5, 0.6667, 0.5041], ["Si", 0.5, 0.1667, 0.5041], ["Si", 0.6667, 0.5, 0.5041], ["Si", 0.8333, 0.8333, 0.5041], ["Si", 0.6667, 1.0, 0.5041], ["Si", 0.8333, 0.3333, 0.5041], ["Si", 0.0, 0.6667, 0.5041], ["Si", 0.0, 0.1667, 0.5041], ["C", 0.1667, 0.6667, 0.4899], ["C", 0.3333, 0.0, 0.4899], ["C", 0.1667, 0.1667, 0.4899], ["C", 0.3333, 0.5, 0.4899], ["C", 0.5, 0.8333, 0.4899], ["C", 0.5, 0.3333, 0.4899], ["C", 0.6667, 0.6667, 0.4899], ["C", 0.8333, 0.0, 0.4899], ["C", 0.6667, 0.1667, 0.4899], ["C", 0.8333, 0.5, 0.4899], ["C", 0.0, 0.8333, 0.4899], ["C", 0.0, 0.3333, 0.4899], ["Si", 0.1667, 0.6667, 0.4473], ["Si", 0.3333, 0.0, 0.4473], ["Si", 0.1667, 0.1667, 0.4473], ["Si", 0.3333, 0.5, 0.4473], ["Si", 0.5, 0.8333, 0.4473], ["Si", 0.5, 0.3333, 0.4473], ["Si", 0.6667, 0.6667, 0.4473], ["Si", 0.8333, 0.0, 0.4473], ["Si", 0.6667, 0.1667, 0.4473], ["Si", 0.8333, 0.5, 0.4473], ["Si", 0.0, 0.8333, 0.4473], ["Si", 0.0, 0.3333, 0.4473], ["C", 1.0, 0.5, 0.4333], ["C", 0.1667, 0.8333, 0.4333], ["C", 0.0, 0.0, 0.4333], ["C", 0.1667, 0.3333, 0.4333], ["C", 0.3333, 0.6667, 0.4333], ["C", 0.3333, 0.1667, 0.4333], ["C", 0.5, 0.5, 0.4333], ["C", 0.6667, 0.8333, 0.4333], ["C", 0.5, 1.0, 0.4333], ["C", 0.6667, 0.3333, 0.4333], ["C", 0.8333, 0.6667, 0.4333], ["C", 0.8333, 0.1667, 0.4333], ["Si", 1.0, 0.5, 0.3906], ["Si", 0.1667, 0.8333, 0.3906], ["Si", 0.0, 0.0, 0.3906], ["Si", 0.1667, 0.3333, 0.3906], ["Si", 0.3333, 0.6667, 0.3906], ["Si", 0.3333, 0.1667, 0.3906], ["Si", 0.5, 0.5, 0.3906], ["Si", 0.6667, 0.8333, 0.3906], ["Si", 0.5, 1.0, 0.3906], ["Si", 0.6667, 0.3333, 0.3906], ["Si", 0.8333, 0.6667, 0.3906], ["Si", 0.8333, 0.1667, 0.3906], ["C", 0.1667, 0.6667, 0.3764], ["C", 0.3333, 0.0, 0.3764], ["C", 0.1667, 0.1667, 0.3764], ["C", 0.3333, 0.5, 0.3764], ["C", 0.5, 0.8333, 0.3764], ["C", 0.5, 0.3333, 0.3764], ["C", 0.6667, 0.6667, 0.3764], ["C", 0.8333, 0.0, 0.3764], ["C", 0.6667, 0.1667, 0.3764], ["C", 0.8333, 0.5, 0.3764], ["C", 0.0, 0.8333, 0.3764], ["C", 0.0, 0.3333, 0.3764], ["H", 0.1667, 0.6667, 0.3523], ["H", 0.3333, 0.0, 0.3523], ["H", 0.1667, 0.1667, 0.3523], ["H", 0.3333, 0.5, 0.3523], ["H", 0.5, 0.8333, 0.3523], ["H", 0.5, 0.3333, 0.3523], ["H", 0.6667, 0.6667, 0.3523], ["H", 0.8333, 0.0, 0.3523], ["H", 0.6667, 0.1667, 0.3523], ["H", 0.8333, 0.5, 0.3523], ["H", 0.0, 0.8333, 0.3523], ["H", 0.0, 0.3333, 0.3523], ["Si", 0.0011, 0.5002, 0.0009], ["Si", 0.1638, 0.8288, 0.9999], ["Si", 0.0031, 0.9982, 0.999], ["Si", 0.1673, 0.3312, 0.0012], ["Si", 0.3355, 0.6669, 0.9994], ["Si", 0.3337, 0.1642, 0.0005], ["Si", 0.498, 0.4954, 0.0015], ["Si", 0.6684, 0.8286, 0.9987], ["Si", 0.5018, 0.996, 0.9986], ["Si", 0.6669, 0.333, 0.0004], ["Si", 0.8322, 0.6621, 0.9998], ["Si", 0.8345, 0.1668, 0.9981], ["C", 0.1687, 0.6663, 0.0143], ["C", 0.3338, 0.9965, 0.0129], ["C", 0.1679, 0.1648, 0.0145], ["C", 0.3333, 0.4997, 0.0144], ["C", 0.503, 0.832, 0.0136], ["C", 0.4993, 0.3303, 0.0149], ["C", 0.6665, 0.6627, 0.0139], ["C", 0.8349, 0.9991, 0.0127], ["C", 0.6668, 0.1645, 0.0131], ["C", 0.8342, 0.4987, 0.0147], ["C", 0.9987, 0.8302, 0.0139], ["C", 0.0003, 0.3322, 0.0138], ["Si", 0.1671, 0.6667, 0.0567], ["Si", 0.3334, 0.9992, 0.0562], ["Si", 0.1665, 0.166, 0.0567], ["Si", 0.3331, 0.5002, 0.0568], ["Si", 0.5008, 0.8333, 0.0562], ["Si", 0.4996, 0.3325, 0.057], ["Si", 0.6668, 0.6661, 0.0566], ["Si", 0.8334, 0.9999, 0.0558], ["Si", 0.6666, 0.1657, 0.0561], ["Si", 0.8334, 0.4999, 0.0568], ["Si", 0.9994, 0.8325, 0.0564], ["Si", 0.9995, 0.3327, 0.0565], ["C", 0.1667, 0.5, 0.0708], ["C", 0.3333, 0.8333, 0.0708], ["C", 0.1667, 1.0, 0.0708], ["C", 0.3333, 0.3333, 0.0708], ["C", 0.5, 0.6667, 0.0708], ["C", 0.5, 0.1667, 0.0708], ["C", 0.6667, 0.5, 0.0708], ["C", 0.8333, 0.8333, 0.0708], ["C", 0.6667, 1.0, 0.0708], ["C", 0.8333, 0.3333, 0.0708], ["C", 0.0, 0.6667, 0.0708], ["C", 0.0, 0.1667, 0.0708], ["Si", 0.1667, 0.5, 0.1135], ["Si", 0.3333, 0.8333, 0.1135], ["Si", 0.1667, 1.0, 0.1135], ["Si", 0.3333, 0.3333, 0.1135], ["Si", 0.5, 0.6667, 0.1135], ["Si", 0.5, 0.1667, 0.1135], ["Si", 0.6667, 0.5, 0.1135], ["Si", 0.8333, 0.8333, 0.1135], ["Si", 0.6667, 1.0, 0.1135], ["Si", 0.8333, 0.3333, 0.1135], ["Si", 0.0, 0.6667, 0.1135], ["Si", 0.0, 0.1667, 0.1135], ["C", 0.1667, 0.6667, 0.1277], ["C", 0.3333, 0.0, 0.1277], ["C", 0.1667, 0.1667, 0.1277], ["C", 0.3333, 0.5, 0.1277], ["C", 0.5, 0.8333, 0.1277], ["C", 0.5, 0.3333, 0.1277], ["C", 0.6667, 0.6667, 0.1277], ["C", 0.8333, 0.0, 0.1277], ["C", 0.6667, 0.1667, 0.1277], ["C", 0.8333, 0.5, 0.1277], ["C", 0.0, 0.8333, 0.1277], ["C", 0.0, 0.3333, 0.1277], ["Si", 0.1667, 0.6667, 0.1702], ["Si", 0.3333, 0.0, 0.1702], ["Si", 0.1667, 0.1667, 0.1702], ["Si", 0.3333, 0.5, 0.1702], ["Si", 0.5, 0.8333, 0.1702], ["Si", 0.5, 0.3333, 0.1702], ["Si", 0.6667, 0.6667, 0.1702], ["Si", 0.8333, 0.0, 0.1702], ["Si", 0.6667, 0.1667, 0.1702], ["Si", 0.8333, 0.5, 0.1702], ["Si", 0.0, 0.8333, 0.1702], ["Si", 0.0, 0.3333, 0.1702], ["C", 1.0, 0.5, 0.1843], ["C", 0.1667, 0.8333, 0.1843], ["C", 0.0, 0.0, 0.1843], ["C", 0.1667, 0.3333, 0.1843], ["C", 0.3333, 0.6667, 0.1843], ["C", 0.3333, 0.1667, 0.1843], ["C", 0.5, 0.5, 0.1843], ["C", 0.6667, 0.8333, 0.1843], ["C", 0.5, 1.0, 0.1843], ["C", 0.6667, 0.3333, 0.1843], ["C", 0.8333, 0.6667, 0.1843], ["C", 0.8333, 0.1667, 0.1843], ["Si", 1.0, 0.5, 0.227], ["Si", 0.1667, 0.8333, 0.227], ["Si", 0.0, 0.0, 0.227], ["Si", 0.1667, 0.3333, 0.227], ["Si", 0.3333, 0.6667, 0.227], ["Si", 0.3333, 0.1667, 0.227], ["Si", 0.5, 0.5, 0.227], ["Si", 0.6667, 0.8333, 0.227], ["Si", 0.5, 1.0, 0.227], ["Si", 0.6667, 0.3333, 0.227], ["Si", 0.8333, 0.6667, 0.227], ["Si", 0.8333, 0.1667, 0.227], ["C", 0.1667, 0.6667, 0.2412], ["C", 0.3333, 0.0, 0.2412], ["C", 0.1667, 0.1667, 0.2412], ["C", 0.3333, 0.5, 0.2412], ["C", 0.5, 0.8333, 0.2412], ["C", 0.5, 0.3333, 0.2412], ["C", 0.6667, 0.6667, 0.2412], ["C", 0.8333, 0.0, 0.2412], ["C", 0.6667, 0.1667, 0.2412], ["C", 0.8333, 0.5, 0.2412], ["C", 0.0, 0.8333, 0.2412], ["C", 0.0, 0.3333, 0.2412], ["H", 0.1667, 0.6667, 0.2653], ["H", 0.3333, 0.0, 0.2653], ["H", 0.1667, 0.1667, 0.2653], ["H", 0.3333, 0.5, 0.2653], ["H", 0.5, 0.8333, 0.2653], ["H", 0.5, 0.3333, 0.2653], ["H", 0.6667, 0.6667, 0.2653], ["H", 0.8333, 0.0, 0.2653], ["H", 0.6667, 0.1667, 0.2653], ["H", 0.8333, 0.5, 0.2653], ["H", 0.0, 0.8333, 0.2653], ["H", 0.0, 0.3333, 0.2653], ["Sn", 0.9845, 0.6513, 0.935], ["O", 0.6098, 0.3653, 0.8262], ["O", 0.6545, 0.1041, 0.7382], ["Sn", 0.8236, 0.4296, 0.8205], ["O", 0.4682, 0.0532, 0.7973], ["Sn", 0.9026, 0.1775, 0.8589], ["La", 0.3224, 0.3873, 0.8647], ["O", 0.6046, 0.6042, 0.8682], ["O", 0.6652, 0.3403, 0.9642], ["O", 0.9931, 0.3276, 0.7092], ["O", 0.0871, 0.3643, 0.8675], ["O", 0.3308, 0.1656, 0.6554], ["O", 0.8287, 0.6629, 0.6546], ["Sn", 0.3237, 0.174, 0.6996], ["O", 0.4179, 0.9922, 0.9049], ["O", 0.8299, 0.9619, 0.8718], ["Sn", 0.5806, 0.7895, 0.8631], ["O", 0.816, 0.9996, 0.7027], ["La", 0.0663, 0.3974, 0.9236], ["O", 0.1652, 0.8277, 0.6552], ["La", 0.6286, 0.6076, 0.9235], ["O", 0.1352, 0.1411, 0.7103], ["O", 0.6721, 0.7796, 0.8218], ["O", 0.8413, 0.6369, 0.8193], ["O", 0.0052, 0.5093, 0.964], ["La", 0.3117, 0.5343, 0.6899], ["O", 0.9578, 0.7967, 0.9084], ["O", 0.0537, 0.9375, 0.7874], ["O", 0.5668, 0.8094, 0.9088], ["O", 0.172, 0.3297, 0.9642], ["Sn", 0.0029, 0.6549, 0.6843], ["Sn", 0.0052, 0.1758, 0.6843], ["O", 0.4892, 0.4833, 0.9644], ["O", 0.1902, 0.8724, 0.8512], ["O", 0.3792, 0.426, 0.7239], ["O", 0.972, 0.8072, 0.7052], ["O", 0.9451, 0.1032, 0.8183], ["O", 0.5646, 0.9562, 0.8475], ["La", 0.4252, 0.0718, 0.8475], ["La", 0.6657, 0.9838, 0.7994], ["O", 0.2209, 0.15, 0.8365], ["La", 0.0362, 0.4587, 0.7597], ["O", 0.6727, 0.8251, 0.653], ["La", 0.8465, 0.9936, 0.9289], ["Sn", 0.3985, 0.8195, 0.9302], ["O", 0.1655, 0.337, 0.7767], ["O", 0.5351, 0.2999, 0.7087], ["O", 0.1594, 0.1794, 0.9096], ["Sn", 0.6218, 0.9007, 0.7322], ["O", 0.4069, 0.4693, 0.813], ["La", 0.9792, 0.885, 0.8428], ["La", 0.5689, 0.253, 0.7655], ["O", 0.34, 0.6709, 0.9626], ["Sn", 0.6226, 0.5671, 0.8212], ["O", 0.9883, 0.0028, 0.6551], ["La", 0.7405, 0.2363, 0.6925], ["La", 0.8579, 0.7301, 0.7573], ["Sn", 0.644, 0.4893, 0.6847], ["O", 0.8507, 0.1742, 0.6539], ["La", 0.2728, 0.8864, 0.7634], ["O", 0.3244, 0.2068, 0.7701], ["O", 0.8848, 0.4768, 0.9087], ["O", 0.8406, 0.1746, 0.961], ["O", 0.7724, 0.2326, 0.8373], ["O", 0.4952, 0.4962, 0.6561], ["O", 0.8228, 0.4955, 0.7057], ["O", 0.3691, 0.6455, 0.8569], ["O", 0.3345, 0.9975, 0.7117], ["O", 0.6094, 0.5193, 0.7726], ["Sn", 0.3853, 0.4237, 0.7686], ["O", 0.059, 0.6843, 0.7607], ["O", 0.8056, 0.3772, 0.7763], ["O", 0.828, 0.6534, 0.9622], ["O", 0.6741, 0.6659, 0.7068], ["O", 0.9966, 0.5087, 0.6543], ["O", 0.751, 0.8785, 0.7603], ["O", 0.1867, 0.6906, 0.9134], ["O", 0.6667, 0.3518, 0.6542], ["Sn", 0.3274, 0.3217, 0.9378], ["O", 0.4781, 0.8, 0.7008], ["O", 0.1635, 0.3304, 0.6556], ["O", 0.5045, 0.9906, 0.9609], ["O", 0.3318, 0.6934, 0.6519], ["O", 0.1534, 0.8207, 0.9624], ["O", 0.8446, 0.1904, 0.9018], ["O", 0.0339, 0.5113, 0.8158], ["O", 0.3367, 0.4855, 0.9135], ["La", 0.1602, 0.6376, 0.8578], ["O", 0.4585, 0.8272, 0.7639], ["Sn", 0.1355, 0.149, 0.796], ["Sn", 0.8222, 0.8347, 0.6813], ["Sn", 0.3461, 0.859, 0.6809], ["O", 0.485, 0.3306, 0.9087], ["O", 0.3311, 0.1629, 0.963], ["O", 0.675, 0.8166, 0.9622], ["La", 0.1935, 0.9875, 0.9219], ["La", 0.6506, 0.2271, 0.9233], ["O", 0.5057, 0.0132, 0.6555], ["O", 0.0147, 0.9985, 0.9625], ["O", 0.1847, 0.6809, 0.7043]]}, "definitions": "The barrier for holes is the channel's valence edge less the insulator's, and that for electrons is the insulator's conduction edge less the channel's. By our own rule, the glass's valence edge passes over one filled level for every 20 anions, which in oxides usually puts it 0.2 to 0.7 eV under the highest, and with nitrogen can put it further. Its conduction edge passes over up to as many empty levels that are spread over fewer than ten atoms.", "run_times": ["r²SCAN and HSE06 on the channel's crystal (8 atoms): 8 s on 16 vCPUs (Intel Xeon).", "melt, quench and vibrations of the glass with PET-MAD, 6 runs (99 atoms): 1,789 to 1,853 s each on 4 vCPUs (AMD EPYC).", "r²SCAN relaxation of the glass in the DFT code, 6 runs (99 atoms): 141 to 544 s each on 16 vCPUs (AMD EPYC).", "levels of the glass in the DFT code, once with HSE06 and twice with dielectric-dependent PBE0, 6 runs (99 atoms): 330 to 465 s each on 16 vCPUs (AMD EPYC).", "melt and quench of the insulator on the channel with PET-MAD, 10 runs (268 atoms): 688 to 6,165 s each on 16 vCPUs (AMD EPYC, Intel Xeon).", "r²SCAN relaxation of the stack in the DFT code, 10 runs (364 atoms): 269 to 639 s each on 16 vCPUs (AMD EPYC, Intel Xeon)."]}